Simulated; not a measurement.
{"formula": "Pb2RuO5", "space_group": "I4mm", "property": "spin–orbit splittings at the band edges", "method": {"name": "r²SCAN with spin–orbit coupling", "program": "dft", "known_error": "In our tests on 11 semiconductors with no atom heavier than tellurium, r²SCAN's split-off energies were typically 5% under the measured ones (in Carrier and Wei, arXiv:cond-mat/0403409), while its gaps are usually too narrow, and its spin splittings have had only one test against measurement (Sakano et al., arXiv:1205.3005)."}, "notes": ["The bands, and so the gap, were made self-consistent with spin–orbit coupling, with no atom moved.", "Coordinates of k are in the reciprocal axes of the conventional cell."], "caution": "Some of these results are doubtful; see the notes after them.", "values": {"r²SCAN_gap_without_the_coupling_eV": 1.05, "r²SCAN_gap_with_the_coupling_eV": 0.99, "valence_top_at": "near k = (0.1, 0, 1)", "conduction_bottom_at": "near k = (0.18, 0, 1)", "valence_spin_splitting_meV": 65, "valence_spin_splitting_coefficient_α_eV_Å": 0.3, "conduction_spin_splitting_meV": 73}, "structure": {"cell": {"a": 5.739, "c": 8.485}, "sites": [["Pb", "4b", 0, 0.5, 0], ["Ru", "2a", 0, 0, 0.2175], ["O", "2a", 0, 0, 0.4171], ["O", "8c", 0.2168, 0.2168, 0.1408]], "relaxed_in": "r²SCAN+rVV10", "starting_structure": "a calculated one from the Alexandria database"}, "ground_state": {"method": "r²SCAN+rVV10", "program": "dft", "energy_above_hull_meV_per_atom": 116, "magnetic_order": "none"}, "notes_on_the_results": {"notes": ["r²SCAN's gap with the coupling, 0.99 eV, is well under HSE06's with spin–orbit coupling, 2.05, which can make the spin splittings many times too large.", "Without the coupling, neither edge is a threefold level that lies clear of the other bands, so no split-off energy is given.", "Spins at the valence edge: the band's two branches lie 65 meV apart. The edge lies 0.109 Å⁻¹ from the zone-boundary point k = (0, 0, 1), where time reversal makes them meet, and 16 meV higher than the band there. Near that point they part by 2αk, with a linear coefficient α of 0.30 eV Å across [0 0 1] and next to nothing along it. The spins circle round the point at right angles to k, in Rashba's pattern. Their component along any one axis makes up at most 50% of their squared length, with each direction of k weighted by its splitting squared. Rashba's pattern makes up 100% of the spins' squared length, with the same weights.", "Spins at the conduction edge: the band's two branches lie 73 meV apart. The edge is a valley away from the k-points at which time reversal makes them meet, so it has no linear coefficient. Of such points the band comes nearest to the edge at the zone-boundary point k = (0, 0, 1), 28 meV higher, near which its branches part by 2αk, with α of 0.21 eV Å across [0 0 1] and next to nothing along it.", "The remaining notes are on the crystal's structure and ground state.", "At its size, the gap in r²SCAN+rVV10 is typically 20 to 40% too narrow, by our tests, and can be under half the real one."]}, "run_times": {"this_property": ["r²SCAN single point, 2 runs (8 atoms): 6 s (7×7×7 k-mesh) and 8 s (75 k-points) on 4 vCPUs (Intel Xeon).", "r²SCAN single point with band energies, 3 runs (8 atoms, 75 k-points): from 8 s (bands at 17 k-points) to 20 s (bands at 61 k-points) on 4 vCPUs (Intel Xeon), summing to 42 s.", "r²SCAN+SOC single point with band energies (8 atoms, 75 k-points, with a search for the band edges over many further k-points): 24 s on 16 vCPUs (Intel Xeon).", "Together these used 10 vCPU-minutes."]}}